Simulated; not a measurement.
{"formula": "C19H15BBrNO2", "space_group": "P-1", "property": "effective masses", "method": {"name": "r²SCAN+rVV10 without spin–orbit coupling or phonons, as the bare bands' conductivity masses, averaged over each edge's carriers at 300 K", "program": "The DFT code and BoltzTraP2 26.3.1"}, "notes": ["A carrier's mass is the harmonic mean over directions.", "The distance to the next band is the least at one k-point, among the states within 0.1 eV of the edge.", "A density-of-states mass gives the effective density of states at 300 K, and can lie under the conductivity mass where a band isn't parabolic.", "Values are capped at 50 mₑ. A heavier mass is only rough, and the interpolation's noise can make it far too light.", "Coordinates of k are in the reciprocal axes of the conventional cell.", "The remaining notes are on the crystal's structure and ground state.", "In a crystal of molecules, the gap in r²SCAN+rVV10 was typically 35 to 45% narrower than by G₀W₀ in our tests."], "structure": {"cell": {"a": 7.051, "b": 10.887, "c": 11.513, "alpha": 108.62, "beta": 104.13, "gamma": 96.96}, "sites": [["C", "2i", 0.0017, 0.0159, 0.3394], ["C", "2i", 0.031, 0.1538, 0.1764], ["C", "2i", 0.0454, 0.3492, 0.7864], ["C", "2i", 0.0653, 0.4848, 0.8011], ["C", "2i", 0.1099, 0.8273, 0.7571], ["C", "2i", 0.1219, 0.8968, 0.676], ["C", "2i", 0.1349, 0.3125, 0.886], ["C", "2i", 0.141, -0.0009, 0.2718], ["C", "2i", 0.1745, 0.5815, 0.916], ["C", "2i", 0.1588, 0.0668, 0.1888], ["C", "2i", 0.2488, 0.4101, 0.0064], ["C", "2i", 0.2688, 0.5475, 0.0217], ["C", "2i", 0.3157, 0.3492, 0.5437], ["C", "2i", 0.3389, 0.4872, 0.5687], ["C", "2i", 0.381, 0.6426, 0.1406], ["C", "2i", 0.4087, 0.3052, 0.6368], ["C", "2i", 0.446, 0.4633, 0.2162], ["C", "2i", 0.4717, 0.6032, 0.2404], ["C", "2i", 0.4565, 0.5786, 0.6845], ["H", "2i", 0.0064, 0.4887, 0.2795], ["H", "2i", 0.0416, 0.7259, 0.3057], ["H", "2i", -0.0116, 0.9608, 0.4014], ["H", "2i", 0.0403, 0.2076, 0.1125], ["H", "2i", 0.1218, 0.2091, 0.8755], ["H", "2i", 0.2089, 0.7605, 0.7683], ["H", "2i", 0.1932, 0.6862, 0.9306], ["H", "2i", 0.2371, 0.9303, 0.2827], ["H", "2i", 0.2253, 0.2791, 0.4501], ["H", "2i", 0.2653, 0.5209, 0.4938], ["H", "2i", 0.3461, 0.2143, 0.0742], ["H", "2i", 0.3979, 0.7473, 0.1542], ["H", "2i", 0.3909, 0.1996, 0.6194], ["H", "2i", 0.4711, 0.9112, 0.0432], ["H", "2i", 0.4783, 0.684, 0.7023], ["B", "2i", 0.3112, 0.0388, 0.1089], ["O", "2i", 0.3769, 0.924, 0.0945], ["O", "2i", 0.3767, 0.1224, 0.0533], ["N", "2i", 0.3361, 0.3712, 0.1023], ["Br", "2i", 0.3087, 0.8683, 0.5802]], "relaxed_in": "r²SCAN+rVV10", "starting_structure": "a measured one from the Crystallography Open Database"}, "values": {"electron_mass_mₑ": 7.0, "electron_masses_by_direction_mₑ": {"at 4° from a": 2.5, "at 10° from c": 30, "normal to the ac plane": "over 50"}, "electron_density_of_states_mass_mₑ": 6.7, "effective_density_of_conduction_states_at_300_K_per_cm3": 4.3e+20, "conduction_bottom_at": "zone-boundary point k = (0.5, 0, 0)", "distance_to_the_next_conduction_band_eV": 0.4, "hole_mass_mₑ": 14, "hole_masses_by_direction_mₑ": {"at 2° from [101]": 6.6, "at 23° from a": 15, "normal to the ac plane": "over 50"}, "hole_density_of_states_mass_mₑ": 8.4, "effective_density_of_valence_states_at_300_K_per_cm3": 6.1e+20, "valence_top_at": "zone-boundary point k = (0.5, −0.5, 0)", "distance_to_the_next_valence_band_eV": 0.01}, "ground_state": {"method": "r²SCAN+rVV10", "program": "dft", "energy_above_hull_meV_per_atom": 212, "magnetic_order": "none"}, "notes_on_the_results": {"notes": ["The conduction band comes within 0.02 eV of its bottom at the zone-boundary point k = (0.5, −0.5, 0) too.", "Electrons, whose edge lies at the zone-boundary point k = (0.5, 0, 0): 2.53 mₑ at 4° from a, 30.2 at 10° from c and 2700 normal to the ac plane, with a harmonic mean of 7.01. Their band comes within 0.02 eV of that edge at the zone-boundary point k = (0.5, −0.5, 0), where the gap counts as direct. Their density-of-states mass, with all bands and valleys, is 6.69 mₑ. At the edge's own wavevector, the next band lies 0.67 eV higher. Among the states within 0.1 eV of the edge, that vertical distance falls to about 0.40 eV.", "Holes, whose edge lies at the zone-boundary point k = (0.5, −0.5, 0): 6.60 mₑ at 2° from [101], 15.3 at 23° from a and 250 normal to the ac plane, with a harmonic mean of 13.6. Their density-of-states mass, with all bands and valleys, is 8.42 mₑ. At the edge's own wavevector, the next band lies 0.17 eV lower. Among the states within 0.1 eV of the edge, that vertical distance falls to about 0.01 eV.", "The remaining notes are on the crystal's structure and ground state.", "Its volume ends 7% smaller than in the measured structure from which it began. The calculation leaves out thermal and zero-point expansion."], "on_the_method": {"known_error": "We have no test on crystals of molecules or on bands as narrow as its electrons' and holes', whose masses depend strongly on the functional, and whose real carriers often hop as small polarons."}}, "run_times": {"this_property": ["r²SCAN+rVV10 single point with band energies, 5 runs (78 atoms, 12 k-points): from 31 s (bands at 38 k-points) to 99 s (bands at 284 k-points) on 16 vCPUs, summing to 6.1 min.", "BoltzTraP2, band interpolation and Boltzmann transport (78 atoms, 4 bands, 382 irreducible k-points): 5 s on 4 vCPUs (AMD EPYC).", "Together these used 98 vCPU-minutes."]}}